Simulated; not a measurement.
{"formula": "CeB12H12", "space_group": "P31c", "property": "relaxed structure and formation energy", "method": {"name": "r²SCAN", "program": "dft", "known_error": "On compounds other than oxides and halides in our tests, it missed measured formation enthalpies by 0.06 eV per atom and volumes by 1.6% on average. Its competing phases and elements may have used any of our builds. Put on one zero, their energies agreed within 0.13 meV per atom in nine of ten, but about one magnetic run in fifty ended in another state."}, "notes": ["A learned potential took the relaxation's first steps, and DFT finished it. No distortion of lower symmetry was looked for, except any that an order of spins or orbitals brings, so the crystal may be unstable against one.", "The hull is built from a list of measured and predicted phases of these elements, in the same method. Most of those were relaxed by a learned potential and then loosely by DFT, which in a few left the potential's cell as it was.", "The formation energy leaves out zero-point energy, which matters with so much hydrogen.", "A label such as B1 counts that element's sites, in the structure's order.", "The formation energy is relative to fcc Ce, α-rhombohedral B and H₂ molecules.", "Our list of phases has no other structure of this formula, so none was compared.", "r²SCAN leaves the 4f electron of trivalent Ce at the Fermi level, which can make an insulator a metal. A partly filled 4f shell has several states in r²SCAN, and a calculation can end in one that is up to 0.1 eV per atom above the lowest.", "Beside the open 4f shell of trivalent Ce, Eu or Yb, the gap in r²SCAN usually opens at the 4f levels, and was 4 to 8 times too narrow in our tests on five oxides.", "r²SCAN can choose the wrong magnetic order, or give one to a crystal that really has none.", "The moment on Ce is the spin alone, without the orbital moment, which opposes the spin and is usually larger."], "caution": "Some of these results are doubtful; see the notes after them.", "values": {"formation_energy_eV_per_atom": -0.323, "energy_above_hull_meV_per_atom": 0, "cohesive_energy_eV_per_atom": 4.57, "band_gap_eV": 0.16, "gap_is_direct": false, "least_direct_gap_eV": 0.19, "density_g_per_cm3": 1.92, "volume_Å3_per_atom": 9.74, "magnetic_order": "ferromagnetic", "kind_of_order_is_decided_in_this_method": false, "net_moment_μB_per_formula_unit": 2.0, "dimensions_of_bonding": 3, "is_polar": true, "nearest_neighbours_Å": {"B–H": 1.2, "Ce–H": 2.56}, "neighbours": {"Ce": "12 H at 2.56 to 2.95 Å [distorted CeH₁₂ icosahedron]", "B1, B2, B3 and B4": "1 H at 1.20 Å and 5 B at 1.77 to 1.78 Å", "H1 and H4": "1 B at 1.20 Å and 1 Ce at 2.64 to 2.95 Å", "H2 and H3": "1 B at 1.20 Å and 1 Ce at 2.56 to 2.60 Å"}, "shortest_distances_of_other_pairs_Å": {"Ce–B": 3.06}, "lowest_mixture_of_other_formulas": [{"formula": "B14H16", "space_group": "C2/c", "share_of_atoms": 0.6, "formation_energy_eV_per_atom": -0.108, "structure_is_by_analogy": true}, {"formula": "Ce(BH4)3", "space_group": "Fm-3c", "share_of_atoms": 0.213, "formation_energy_eV_per_atom": -0.326, "structure_is_by_analogy": true}, {"formula": "CeB6", "space_group": "Pm-3m", "share_of_atoms": 0.187, "formation_energy_eV_per_atom": -0.588, "structure_is_from": "the Materials Project"}], "energy_above_that_mixture_meV_per_atom": -79}, "structure": {"cell": {"a": 7.023, "c": 11.398}, "sites": [["Ce", "2b", "1/3", "2/3", -0.0029], ["B", "6c", 0.0716, 0.4713, 0.3422], ["B", "6c", 0.136, 0.7323, 0.3982], ["B", "6c", 0.1718, 0.5445, 0.487], ["B", "6c", 0.2127, 0.7083, 0.2528], ["H", "6c", -0.0024, 0.7786, 0.4205], ["H", "6c", 0.0613, 0.458, 0.5721], ["H", "6c", 0.1134, 0.447, 0.8174], ["H", "6c", 0.1261, 0.7395, 0.1697]], "relaxed_in": "r²SCAN", "before_relaxation": {"source": "a guess, made by putting other elements into another crystal's structure, and relaxing or resizing it with learned potentials", "space_group": "P31c", "cell": {"a": 6.927, "c": 11.259}, "sites": [["Ce", "2b", "1/3", "2/3", 0], ["B", "6c", 0.0656, 0.4745, 0.3418], ["B", "6c", 0.1383, 0.7413, 0.3987], ["B", "6c", 0.1678, 0.5462, 0.488], ["B", "6c", 0.2144, 0.7141, 0.2513], ["H", "6c", 0.0022, 0.7945, 0.4207], ["H", "6c", 0.056, 0.4615, 0.5746], ["H", "6c", 0.1235, 0.4613, 0.8171], ["H", "6c", 0.1292, 0.75, 0.1671]]}}, "notes_on_the_results": {"notes": ["The relaxed crystal is itself among the listed phases, one built by analogy with a form of SrB₁₂H₁₂.", "The magnetic order is undecided, since an order that lay near or below parallel spins in rougher runs has no final run on this structure.", "A distortion to a lower symmetry shifts atoms by up to 0.04 Å, which is averaged out in the structure that is given.", "The band gap is indirect, from M to a point near k = (0.16, 0.06, 0.2). Both edges of the gap belong to the majority spin. The least direct gap within one spin lies at a point near k = (0.16, 0.07, 0.1). Here k is in the reciprocal axes of the conventional cell."]}, "run_times": {"relaxation_and_ground_state": ["The learned potential PET-MAD, first guess at the structure, which DFT may not use (50 atoms): 15 s on 4 vCPUs (Intel Xeon).", "r²SCAN single point, 10 runs (spin-polarised): from 30 s (50 atoms, 32 k-points) to 9.4 min (50 atoms, 245 k-points) on 16 vCPUs, summing to 42 min.", "r²SCAN relaxation, 2 runs (50 atoms, spin-polarised): 6.2 min (245 k-points, 5 steps) and 12 min (144 k-points, 10 steps) on 16 vCPUs.", "r²SCAN single point (50 atoms, 24 k-points, light settings): 31 s on 4 vCPUs (Intel Xeon).", "r²SCAN single point, 6 runs (spin-polarised): from 21 s (100 atoms, 12 k-points, light settings) to 6.9 min (100 atoms, 48 k-points) on 16 vCPUs, summing to 12 min.", "r²SCAN relaxation, 5 runs (100 atoms, spin-polarised): from 91 s (24 k-points, 5 steps) to 3.2 min (48 k-points, 6 steps) on 16 vCPUs (AMD EPYC), summing to 11 min.", "r²SCAN single point with band energies, 3 runs (50 atoms, 96 k-points, spin-polarised): from 69 s (bands at 51 k-points) to 4.6 min (bands at 135 k-points) on 16 vCPUs, summing to 8.5 min.", "Together these used 24 vCPU-hours."]}}